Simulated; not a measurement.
{"formula": "FePtSbO6", "space_group": "P-31c", "property": "effective masses", "method": {"name": "r²SCAN+U without spin–orbit coupling or phonons, as the bare bands' conductivity masses, averaged over each edge's carriers at 300 K", "program": "The DFT code and BoltzTraP2 26.3.1"}, "notes": ["A carrier's mass is the harmonic mean over directions.", "The distance to the next band is the least at one k-point, among the states within 0.1 eV of the edge.", "Spin–orbit coupling on its heavy atoms can change the masses markedly.", "The moments are held in their order, which a real crystal may have lost at 300 K. Another order, even of nearly the same energy, can halve or double a heavy mass.", "These masses can depend strongly on the U, and with the same U two codes differed by a quarter in one of our tests. Real carriers in such a crystal may hop as small polarons, which are left out.", "Coordinates of k are in the reciprocal axes of the conventional cell.", "The remaining notes are on the crystal's structure and ground state.", "In our tests on oxides, the gap in r²SCAN with a U missed measured ones by 0.5 eV on average, and was about as often too wide as too narrow.", "r²SCAN+U can choose the wrong magnetic order, or give one to a crystal that really has none."], "caution": "Some of these results are doubtful; see the notes after them.", "values": {"electron_mass_mₑ": 7.1, "electron_masses_by_direction_mₑ": {"in the ab plane": 6.5, "along c": 8.7}, "electron_density_of_states_mass_mₑ": 16, "effective_density_of_conduction_states_at_300_K_per_cm3": 1.6e+21, "conduction_bottom_at": "near k = (0.22, 0.05, 0.29)", "distance_to_the_next_conduction_band_of_its_spin_eV": 0.0, "hole_mass_mₑ": 2.2, "hole_masses_by_direction_mₑ": {"in the ab plane": 2.0, "along c": 2.7}, "hole_density_of_states_mass_mₑ": 4.8, "effective_density_of_valence_states_at_300_K_per_cm3": 2.7e+20, "valence_top_at": "L", "distance_to_the_next_valence_band_of_its_spin_eV": 0.07}, "structure": {"cell": {"a": 5.134, "c": 8.672}, "sites": [["Fe", "2b", 0, 0, 0], ["Pt", "2c", "1/3", "2/3", 0.25], ["Sb", "2d", "2/3", "1/3", 0.25], ["O", "12i", 0.0025, 0.3404, 0.6277]], "relaxed_in": "r²SCAN+U (U = 2.5 eV on Fe)", "starting_structure": "a calculated one from the Alexandria database"}, "ground_state": {"method": "r²SCAN+U", "program": "dft", "energy_above_hull_meV_per_atom": 64, "magnetic_order": "antiferromagnetic"}, "notes_on_the_results": {"notes": ["HSE06 puts the conduction bottom at M, so the electrons' masses may differ from these.", "The gap of these bands, 1.57 eV, is well under HSE06's, 2.69, but HSE06 can overstate the gaps of such compounds, so either may be the nearer."], "on_the_method": {"known_error": "We have no test on magnets or on bands as narrow as its electrons', whose masses depend strongly on the functional and the U, and whose real carriers often hop as small polarons."}}, "run_times": {"this_property": ["r²SCAN+U single point with band energies, 6 runs (18 atoms, 320 k-points, spin-polarised): from 14 s (bands at 1 k-point) to 46 s (bands at 320 k-points) on 16 vCPUs (AMD EPYC), summing to 3.0 min.", "BoltzTraP2, band interpolation and Boltzmann transport (18 atoms, 14 bands, 304 irreducible k-points): 12 s on 4 vCPUs (Intel Xeon).", "Together these used 49 vCPU-minutes."]}}